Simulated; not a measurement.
{"formula": "CaHPO3·H2O", "space_group": "P2_1/c", "property": "dielectric response", "method": {"name": "r²SCAN perturbation theory for the field, and r²SCAN+rVV10 finite displacements for the vibrations, at 0 K", "program": "dft"}, "notes": ["Harmonic stretches of bonds to H lie several per cent above the real ones.", "Any group that turns in the real crystal, and would add to the static permittivity, is held here in one orientation.", "The indices and the reflectance, at normal incidence, hold well below the gap and above the vibrations, and the polarisability is by Clausius and Mossotti's relation. A single permittivity is a mean over directions, and the single index and the reflectance follow from the mean electronic permittivity. The principal indices are listed lowest first, and the birefringence is their spread.", "Tensors have x along a and y in the plane of a and b, and a Born tensor is that of the atom at its site's listed position, with a row for each direction of the field. An element's sites are numbered in the structure's order.", "The listed frequencies are harmonic, at Γ and transverse, with each degenerate set given once. Stability away from Γ wasn't calculated.", "The remaining notes are on the crystal's structure and ground state.", "The gap in r²SCAN+rVV10 is typically 20 to 30% too narrow, by our tests."], "values": {"static_permittivity": 6.24, "electronic_permittivity": 2.57, "ionic_permittivity": 3.66, "refractive_index": 1.6, "principal_refractive_indices": [1.59, 1.594, 1.626], "birefringence": 0.036, "reflectance_below_the_gap": 0.054, "electronic_polarisability_Å3_per_formula_unit": 7.65, "static_permittivity_tensor": [[5.23, 0, -0.21], [0, 6.84, 0], [-0.21, 0, 6.63]], "electronic_permittivity_tensor": [[2.54, 0, 0], [0, 2.53, 0], [0, 0, 2.64]], "born_charges_e": [{"site": "Ca", "mean": 2.44, "tensor": [[2.19, -0.18, -0.02], [-0.15, 2.59, 0.08], [-0.06, 0.19, 2.53]]}, {"site": "H1", "mean": 0.59, "tensor": [[0.77, 0.14, -0.37], [0.17, 0.39, -0.09], [-0.43, -0.07, 0.62]]}, {"site": "H2", "mean": -0.24, "tensor": [[-0.3, -0.04, -0.01], [-0.03, -0.2, -0.01], [-0.02, -0.01, -0.21]]}, {"site": "H3", "mean": 0.65, "tensor": [[1.05, 0.02, 0.35], [0.03, 0.34, 0.02], [0.5, -0.01, 0.55]]}, {"site": "P", "mean": 2.8, "tensor": [[2.16, -0.37, 0], [-0.41, 2.87, 0], [-0.02, 0.01, 3.38]]}, {"site": "O1", "mean": -1.67, "tensor": [[-1.64, -0.48, -0.07], [-0.57, -1.86, -0.18], [-0.04, -0.12, -1.51]]}, {"site": "O2", "mean": -1.69, "tensor": [[-1.28, -0.09, 0.13], [-0.03, -1.92, 0.59], [0.05, 0.58, -1.88]]}, {"site": "O3", "mean": -1.67, "tensor": [[-1.47, -0.19, 0.08], [-0.19, -1.28, 0.4], [0.21, 0.46, -2.26]]}, {"site": "O4", "mean": -1.21, "tensor": [[-1.48, -0.12, -0.08], [-0.09, -0.93, 0.02], [-0.2, 0.03, -1.22]]}], "infrared_active_frequencies_cm-1": [106, 109, 140, 144, 160, 161, 168, 174, 207, 219, 229, 233, 235, 243, 260, 278, 294, 300, 303, 357, 358, 456, 461, 498, 520, 554, 555, 645, 649, 696, 705, 709, 749, 984, 986, 1001, 1001, 1031, 1056, 1057, 1058, 1109, 1150, 1673, 1677, 2491, 2492, 3389, 3403, 3442, 3447], "permittivity_that_each_adds": [0.28, 0.04, 0.15, 0.39, 0.09, 0.04, 0.02, 0.01, 0.09, 0.16, 0.38, 0.25, 0.01, 0.28, 0.27, 0.02, 0.13, 0.03, 0.2, 0.0, 0.03, 0.02, 0.0, 0.06, 0.0, 0.03, 0.12, 0.05, 0.05, 0.01, 0.0, 0.05, 0.03, 0.03, 0.0, 0.0, 0.0, 0.12, 0.02, 0.02, 0.0, 0.12, 0.0, 0.01, 0.0, 0.0, 0.0, 0.0, 0.02, 0.02, 0.0], "other_optical_frequencies_cm-1": [79, 94, 108, 117, 131, 137, 152, 154, 160, 167, 174, 179, 215, 224, 225, 226, 237, 249, 268, 275, 293, 305, 351, 352, 442, 452, 492, 512, 587, 596, 645, 651, 700, 712, 757, 782, 985, 993, 1003, 1003, 1025, 1054, 1057, 1067, 1104, 1127, 1676, 1687, 2494, 2495, 3384, 3394, 3438, 3446], "highest_polar_longitudinal_frequency_cm-1": 3494}, "structure": {"cell": {"a": 7.52, "b": 6.67, "c": 7.904, "beta": 109.88}, "sites": [["Ca", "4e", 0.1075, 0.1333, 0.3486], ["H", "4e", 0.3132, 0.0549, 0.7182], ["H", "4e", 0.3955, 0.7311, 0.5146], ["H", "4e", 0.4984, 0.0888, 0.6749], ["P", "4e", 0.2272, 0.6391, 0.5119], ["O", "4e", 0.067, 0.704, 0.9556], ["O", "4e", 0.1803, 0.0211, 0.8635], ["O", "4e", 0.2616, 0.559, 0.7], ["O", "4e", 0.3604, 0.1032, 0.6244]], "relaxed_in": "r²SCAN+rVV10", "starting_structure": "a measured one from the Crystallography Open Database"}, "ground_state": {"method": "r²SCAN+rVV10", "program": "dft", "energy_above_hull_meV_per_atom": 18, "magnetic_order": "none"}, "notes_on_the_results": {"notes": ["Light that passes straight through the layers has indices of 1.590 and 1.623, which differ by 0.033.", "For a field straight across the layers the static permittivity is 5.25. Of the 3.66 that the ions add to the mean permittivity, 0.39 comes from the vibration at 144 cm⁻¹ (kinetic energy 63% O and 28% Ca) and 0.38 from that at 229 cm⁻¹ (69% O and 22% Ca). The lowest vibration that adds 0.1 or more is at 106 cm⁻¹ (75% O, 13% P and 11% Ca), and adds 0.28. The polar vibrations' mean frequency, weighted by what each adds and taken over inverse squares, is 198 cm⁻¹.", "The lowest optical vibration's kinetic energy is 52% O, 26% Ca and 20% P, and the highest one's 94% H.", "The structure's symmetry forbids piezoelectricity."], "on_the_method": {"known_error": "In our tests against measurements, in r²SCAN, electronic permittivities of main-group and closed-shell compounds were typically 4% too high (65 crystals), and static ones under 20 were 4% off (85, mostly measured at room temperature), but no tested crystal was molecular or hydrogen-bonded."}}, "run_times": {"this_property": ["r²SCAN+rVV10 finite-difference Γ-point phonons with their ground state (36 atoms, 24 k-points): 4.8 min on 16 vCPUs (Intel Xeon).", "r²SCAN DFPT permittivity and Born charges with their ground state (36 atoms, 24 k-points, further k-points of its own for the field's response): 19 s on 16 vCPUs (Intel Xeon).", "Together these used 83 vCPU-minutes."]}}